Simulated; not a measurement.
{"title": "Selective deposition: MoCl₅ [molybdenum pentachloride] on a layer of the inhibitor Et₂S₂ [diethyl disulfide] on bare Mo(110)", "layer": {"each_molecule_binds_by": "Et₂S₂ → 2 C₂H₅S*", "molecules_in_the_full_cell": 4, "molecules_per_nm2": 2.6, "note": "The layer is taken as given here, whether or not it would form and last at a process's temperature."}, "notation": "A star marks what is bound to the surface, and an inhibitor's group is written as its formula in square brackets.", "series": [{"series": "Selective deposition: MoCl₅ [molybdenum pentachloride] on a layer of Et₂S₂ [diethyl disulfide] on each surface", "what_changes": "the surface"}, {"series": "Selective deposition: each precursor on a layer of Et₂S₂ [diethyl disulfide] on bare Mo(110)", "what_changes": "the precursor"}, {"series": "Selective deposition: MoCl₅ [molybdenum pentachloride] on a layer of each inhibitor on bare Mo(110)", "what_changes": "the inhibitor"}], "method": {"slab": "The slab was cut from the bulk crystal, with 4 atomic layers. The lowest 2 are held at the bulk's places. Its pattern was then repeated in a wider cell. Learned potentials proposed the layer's packing. For this record DFT relaxed all but the 44 held atoms of the slab's 152 (Mo₈₈C₁₆H₄₀S₈), in a periodic cell of 12.96 by 13.34 Å at 117° (1.54 nm²) that is 27.5 Å high. Those atoms and that height are the full layer's.", "dft": "Plane-wave PAW DFT, with a cutoff of 510 eV (around which the plane waves fade out), a 2×2 mesh of k-points shifted from Γ by 0.5 and 0.5 of a step, Gaussian smearing of 0.2 eV and a dipole correction. Each gas is one molecule in a box, at the same cutoff. Structures were converged on r²SCAN+rVV10's own forces, to 0.05 eV/Å, or at worst 0.1, unless a doubt says otherwise, by our optimiser, in which a learned potential only chooses the next point. Each energy is then a single point with a search for lower electronic states, magnetic ones included. The values in optB88-vdW and rev-vdW-DF2 are such single points on r²SCAN+rVV10's structures, and not those methods' own minima or saddles.", "search": "The structures were proposed by the potential PET-MAD (PET-MAD-S 1.6, learned from r²SCAN without spin), with D3(BJ) added. For binding, the whole precursor was dropped on the layer from up to 32 starts, and the lowest were briefly annealed with the layer. A reaction's own start counts as bound too, unless the potential's way in to it has a hump that would hinder it. A lower start behind such a hump is noted, or listed as a reaction if it binds by over 1.8 eV. Each search's energies count from the lowest, in DFT, of a few forms of the layer alone, among them any lower one that it had itself made. These reactions were searched, unless a note says otherwise: the sort that is fastest on the clean face and up to two others, at the roomiest places that the layer leaves, and the likeliest of a few sorts of attack on the inhibitor. For each, the precursor was lowered into the layer from up to 32 starts, held with its bonds half made, and annealed. The lowest structures were climbed to saddles, or scanned along those bonds. Where the top was low, the precursor was also drawn back out by stages, to look for a higher point on its way in. DFT then converged the best path's top and its products, but didn't follow the path between them. A saddle has a negative curvature in DFT along the reacting bonds, and may have soft unstable motions besides. Where none was reached, the top is a structure that springs held, without the springs' energy, which can lie above or below the true saddle. Where the way in has a top too, the values are for the one whose free energy at 500 K is estimated to be higher, and each rate takes whichever is higher by its own method and temperature. A second learned potential also annealed some of the best structures, and its structure is used where DFT found that clearly lower. A lower pose or path, or another reaction altogether, may exist.", "states": "All of these are r²SCAN+rVV10's, unless a key names another method. An atom's number is its place in the cell, and a bonded neighbour is any atom within about 1.3 times the sum of the covalent radii, which at a saddle can be a mere contact. Energies count from the surface before the step, with any arriving gas far away. Atoms' moments are Hirshfeld's. The dipole is the whole cell's, and is positive where its positive end is on top. The room above a site is the mean distance to the inhibitors' nearest heavy atom from points 1.5, 3 and 4.5 Å above it, each counted up to 6 Å. Positions are those of the precursor and the atoms that hold it, with the vacuum along +z.", "rates": "Rates are by transition-state theory, from each named method's energies on r²SCAN+rVV10's structures, with a value for each temperature. The spread is the range of the methods' logarithms. rev-vdW-DF2 and optB88-vdW are close kin, so their agreement shows little. Gases are ideal, with their translation, rigid rotation, symmetry number and spin. Vibrations from the clean face are r²SCAN+rVV10's harmonic ones for the same sort of state without the inhibitor, so they leave out any entropy that crowding takes. Estimated vibrations come from a rule of ours, which turns a gas's rigid motions into soft vibrations and is fitted to calculated ones, so their prefactors are only typical ones. On 919 calculated states, most of them outside that fit, it misses the free energy's thermal part by 12% on average (about 13-fold in a rate at 280 °C), and by far more with bulky ligands, so it's shifted to match a like calculated state where there is one. Every site is taken to cover 0.2 nm², to match the calculated one, to ignore its neighbours and to trap each molecule that strikes it while it's empty. Desorption follows from that by detailed balance. “At once” marks a constant over kT/h, about 10¹³ s⁻¹, where this theory fails and no spread is given. A reaction's rate is how fast an unreacted site is converted for good, if that were its only reaction. A product can fall back until its by-product leaves, or until a further step uses it up, which is assumed to take a second. Only the time that a site spends unreacted is counted, so a rate can exceed that step's. A reaction with no barrier, whose product lies below the bound molecule, is taken straight from the gas, with no wait as that molecule, so its rate is an upper limit. The rate includes the wait for a molecule, so it can't exceed the collisions, and methods that all reach that limit may still differ on the barrier. Tunnelling, other conformers and a weakly bound molecule's free gliding are left out, so the spread isn't the whole error. These are single steps on an ideal face, and not rates of growth."}, "known_errors": ["This method's transition states missed our check against measurements: r²SCAN+rVV10 put 18 of 19, mostly of small molecules on silicon and metals, lower against the gas than experiments do, and was off by 0.38 eV on average (76% of their mean size, or 3.7 decades in a rate at 250 °C), and rev-vdW-DF2 by 0.30 eV (59%). A second check judged r²SCAN+rVV10's mean errors by pass marks that we fixed beforehand. Its measurements are mostly of small molecules, and its desorptions mostly of weakly bound ones, near 200 K. The 55 free-energy barriers to desorption from metals were 22% off, mostly too high, which passes, but is no better than guessing one value for all (rev-vdW-DF2 was 30% off, mostly too low, and misses). Without Au and Ag r²SCAN+rVV10's error is 32%, which would miss. The 31 on bare oxides and graphite were 18% off, which passes (rev-vdW-DF2 was 29% off, and misses). The 20 prefactors of desorption were 1.5 decades off, mostly too high, which only just passes, but is no better than guessing one value for all. The 16 free-energy barriers to a first reaction on metals were 26% off, mostly too low, which misses (rev-vdW-DF2 was 26% off, mostly too low, and misses). The 14 free-energy barriers to a layer's decomposition on metals were 51% off, mostly too high, which misses, and is no better than guessing one value for all (rev-vdW-DF2 was 50% off, and misses). The worst was four times too high, in a perfect layer that left its fragments no free site, and 3 more layers gave no value. The 10 chances that a precursor reacts at a collision were 4.2 decades off, too high in 8, which misses, and is no better than guessing one value for all (rev-vdW-DF2 was 4.0 decades off, too high in 8, and misses). About half of those references are our estimates from the dose that saturates a face, whereas the calculation is for its best site. The 12 chances that H₂ or CH₄ reacts at a collision with a metal were 1.6 decades off, too high in 12, which passes (rev-vdW-DF2 was 1.0 decades off, too high in 10, and passes). The 43 full layers' densities were 27% off, which misses. On metals the outcome was right for 42 of 43 molecules that react on heating, and 18 of 27 that leave whole, which misses. Another 5 of its slowest cases hadn't ended. No rate was checked for a precursor of Mo, Ru or Hf, on a native oxide, or for any precursor on a layer.", "The layer is one packing in a small periodic cell, on an ideal slab, and a missing molecule repeats in every cell. A real layer has a range of gaps, and boundaries and dirt, and can spread aside to make room. A co-reactant can also change it, as by hydrolysing a silane's remaining ligands. So these numbers don't say whether a real film grows. No barrier in a layer has been checked against a measurement.", "Forty cases on layers were searched again, from another seed and with twice the effort. In r²SCAN+rVV10, 76 bound states moved by 0.06 eV on average (5% of the binding), and three were lower by 0.2 to 0.9 eV. 126 reactions' tops moved by 0.15 eV (13% of their mean distance from the gas's level): 12 were lower by 0.2 to 1.3 eV, and 14 higher by 0.2 to 1.0. So the fastest rate at 250 °C moved over a hundredfold on 17 of 75 faces. Both searches share their potentials and their rules for sites, and can miss the same path.", "Outside the rates, energies are electronic ones, extrapolated to no smearing, with no zero-point, thermal or entropy terms and no spin–orbit coupling. They hold for this slab and coverage, and the slab's size wasn't varied for this case.", "These are calculated steps on ideal slabs, and no forecast of whether or where a film grows, even where the methods agree. A rule that we built on such steps called 22 of 50 published cases of selective deposition rightly (44%), where always saying “no selectivity” gets 25."], "on_the_full_layer": {"the_layer_alone": {"room_above_the_roomiest_site_Å": 2.2, "work_function_eV": 2.66, "dipole_e_Å": 1.85}, "binding": {"doubts": ["Some of these results are doubtful; see the notes after them."], "value": {"quantity": "adsorption energy of the whole precursor, which is negative where it binds", "eV": {"r²SCAN+rVV10": -2.47, "optB88-vdW": -2.26, "rev-vdW-DF2": -1.97}, "agreement": "The slab's 3 methods with dispersion agree on the sign, and span 0.50 eV, or 20% of r²SCAN+rVV10's value."}, "held_by": "the charge that it has traded with the surface, with no bond or hydrogen bond, going by distances", "shortest_distances_Å": {"its Cl to an inhibitor's H": 2.47}, "height_of_its_Mo_above_the_undisturbed_layer's_highest_heavy_atom_Å": 1.4, "bader_charge_of_the_bound_molecule_e": -0.89, "notes_on_the_results": {"doubts": ["The bound precursor is partly or wholly an ion, with no bond to the face or the layer. Such ions repel, so this binding holds only for about one to a cell, and doesn't show that they would fill the sites. No hybrid checked that transfer of charge, which semilocal functionals tend to overstate."]}}, "reactions": [{"sort": "scission of its Mo–Cl bond", "equation": "MoCl₅ → MoCl₄* + Cl*", "outcome": "No barrier to the change of bonds was calculated, since in the learned potential this path's top lay over 0.4 eV under the gas, and the precursor didn't stay whole at its start.", "doubts": ["Some of these results are doubtful; see the notes after them."], "values": [{"quantity": "reaction energy with all the products on the surface, from the layer and the gas apart", "eV": {"r²SCAN+rVV10": -4.88, "optB88-vdW": -4.37, "rev-vdW-DF2": -4.45}, "agreement": "The slab's 3 methods with dispersion agree on the sign, and span 0.51 eV, or 10% of r²SCAN+rVV10's value."}], "states": [{"state": "the products on the surface", "energy_eV": -4.88, "lengths_Å": {"Mo153–Cl155": 4.56, "Mo153–Mo74": 3.75, "Cl155–Mo74": 2.48}, "height_of_its_Mo_above_the_undisturbed_layer's_highest_heavy_atom_Å": -2.7, "bonded_neighbours_Å": {"Mo74": "Cl155 2.48, 10 Mo at 2.58 to 3.16", "Mo153": "Cl157 2.46, Cl158 2.48, Cl154 2.48, Cl156 2.51, S91 2.49, Mo69 2.60, Mo70 2.61, Mo73 2.90", "Cl155": "Mo74 2.48, Mo79 2.54, Mo85 2.55"}, "bader_charges_e": {"Mo74": 0.23, "Mo153": 1.02, "Cl155": -0.63}, "moments_muB": {"cell": 0.2, "Mo74": -0.01, "Mo153": 0.32, "Cl155": 0.0}, "work_function_eV": 3.41, "dipole_e_Å": 1.21}], "positions_Å": {"the products on the surface": "Mo68 4.18 11.37 12.70; Mo69 3.77 8.64 12.54; Mo70 3.46 5.93 12.65; Mo72 1.52 10.66 12.61; Mo73 1.13 8.06 12.69; Mo74 0.80 5.42 12.54; Mo79 -1.98 4.84 12.70; Mo80 3.08 3.25 12.71; Mo85 0.34 2.66 12.70; Mo153 3.08 7.44 14.74; Cl154 3.16 4.97 14.99; Cl155 -0.27 4.35 14.51; Cl156 3.07 9.94 14.64; Cl157 0.65 7.64 15.08; Cl158 3.16 7.70 17.20"}, "notes_on_the_results": {"doubts": ["The search moved inhibitors by up to 3.0 Å across the face, and the energies include that. No barrier to those moves was calculated, so the layer may block more than this shows."]}}], "not_searched": ["No further reaction was searched, since in the learned potential the precursor reacts freely with the face itself."], "rates": {"celsius": [250, 400, 550], "gas_pressure_Pa": 10, "log10_collisions_with_a_site_per_second": [4.1, 4.1, 4.0], "the_whole_molecule": {"vibrations": "estimated", "entropy_of_adsorption_J_per_mol_K_at_400_C_and_1_bar": -172, "desorption": {"log10_prefactor_per_second_at_400_C": 16.8, "arrhenius_activation_energy_eV_at_400_C": {"r²SCAN+rVV10": 2.33, "rev-vdW-DF2": 1.82, "optB88-vdW": 2.11}, "log10_rate_constant_per_second": {"r²SCAN+rVV10": [-5.6, -0.6, 2.6], "rev-vdW-DF2": [-0.7, 3.2, 5.7], "optB88-vdW": [-3.5, 1.0, 3.9], "spread": [4.9, 3.8, 3.1]}}, "log10_share_of_sites_taken_if_it_did_not_react": {"r²SCAN+rVV10": [0.0, 0.0, 0.0], "rev-vdW-DF2": [0.0, -0.1, -1.6], "optB88-vdW": [0.0, 0.0, -0.2], "spread": [0.0, 0.1, 1.6]}}, "reactions": [{"equation": "MoCl₅ → MoCl₄* + Cl*", "note": "No barrier was found on the path to its product, so its rate is an upper limit.", "vibrations": "from the clean face and estimated", "log10_chance_that_a_colliding_molecule_reacts_before_it_leaves": {"r²SCAN+rVV10": [0.0, 0.0, 0.0], "rev-vdW-DF2": [0.0, 0.0, 0.0], "optB88-vdW": [0.0, 0.0, 0.0], "spread": [0.0, 0.0, 0.0]}, "log10_rate_per_site_per_second": {"r²SCAN+rVV10": [4.1, 4.1, 4.0], "rev-vdW-DF2": [4.1, 4.1, 4.0], "optB88-vdW": [4.1, 4.1, 4.0], "spread": [0.0, 0.0, 0.0]}}]}}, "on_the_layer_with_one_molecule_missing": {"the_layer_alone": {"room_above_the_roomiest_site_Å": 3.7, "work_function_eV": 2.84, "dipole_e_Å": 1.7}, "binding": {"doubts": ["Some of these results are doubtful; see the notes after them."], "value": {"quantity": "adsorption energy of the whole precursor, which is negative where it binds", "eV": {"r²SCAN+rVV10": -6.76, "optB88-vdW": -6.11, "rev-vdW-DF2": -6.14}, "agreement": "The slab's 3 methods with dispersion agree on the sign, and span 0.65 eV, or 10% of r²SCAN+rVV10's value."}, "held_by": "bonding of its Mo to the face's Mo and bonding of its Cl to the face's Mo", "shortest_distances_Å": {"its Cl to the face's Mo": 2.45, "its Mo to the face's Mo": 2.57}, "height_of_its_Mo_above_the_undisturbed_layer's_highest_heavy_atom_Å": -1.7, "bader_charge_of_the_bound_molecule_e": -1.98, "notes_on_the_results": {"doubts": ["The search moved inhibitors by up to 2.2 Å across the face, and the energies include that. No barrier to those moves was calculated, so the layer may block more than this shows."]}}, "reactions": [{"sort": "scission of its Mo–Cl bond", "equation": "MoCl₅ → MoCl₄* + Cl*", "outcome": "DFT converged a saddle.", "doubts": ["Some of these results are doubtful; see the notes after them."], "values": [{"quantity": "energy of the saddle, from the layer and the gas apart", "eV": {"r²SCAN+rVV10": -6.67, "optB88-vdW": -6.1, "rev-vdW-DF2": -6.07}, "agreement": "The slab's 3 methods with dispersion agree on the sign, and span 0.60 eV, or 9% of r²SCAN+rVV10's value."}, {"quantity": "barrier, from the bound precursor to the saddle", "eV": {"r²SCAN+rVV10": 0.08, "optB88-vdW": 0.01, "rev-vdW-DF2": 0.07}, "agreement": "The slab's 3 methods with dispersion span 0.07 eV, about a value near zero."}, {"quantity": "reaction energy with all the products on the surface, from the layer and the gas apart", "eV": {"r²SCAN+rVV10": -6.9, "optB88-vdW": -6.25, "rev-vdW-DF2": -6.25}, "agreement": "The slab's 3 methods with dispersion agree on the sign, and span 0.65 eV, or 9% of r²SCAN+rVV10's value."}], "states": [{"state": "the reaction's top", "energy_eV": -6.67, "lengths_Å": {"Mo137–Cl139": 3.39, "Mo137–Mo77": 3.09, "Cl139–Mo76": 3.19}, "height_of_its_Mo_above_the_undisturbed_layer's_highest_heavy_atom_Å": -1.7, "bonded_neighbours_Å": {"Mo76": "11 Mo at 2.56 to 3.16", "Mo77": "Cl138 2.47, 11 Mo at 2.68 to 3.16", "Mo137": "Cl141 2.38, Cl140 2.41, Cl138 2.45, Cl142 2.45, Mo76 2.56, Mo72 2.99, Mo77 3.09, Mo71 3.20", "Cl139": "Mo75 2.48, Mo80 2.52"}, "bader_charges_e": {"Mo76": 0.04, "Mo77": 0.27, "Mo137": 1.09, "Cl139": -0.64}, "moments_muB": {"cell": 1.0, "Mo76": -0.11, "Mo77": -0.01, "Mo137": 1.02, "Cl139": 0.0}, "work_function_eV": 3.45, "dipole_e_Å": 1.18}, {"state": "the products on the surface", "energy_eV": -6.9, "lengths_Å": {"Mo137–Cl139": 4.43, "Mo137–Mo77": 3.12, "Cl139–Mo76": 3.99}, "height_of_its_Mo_above_the_undisturbed_layer's_highest_heavy_atom_Å": -1.7, "bonded_neighbours_Å": {"Mo76": "11 Mo at 2.48 to 3.16", "Mo77": "Cl138 2.51, 11 Mo at 2.68 to 3.19", "Mo137": "Cl140 2.36, Cl141 2.39, Cl142 2.44, Cl138 2.45, Mo76 2.48, Mo72 3.05, Mo77 3.12, Mo71 3.17", "Cl139": "Mo80 2.46, Mo75 2.57, Mo70 2.59"}, "bader_charges_e": {"Mo76": 0.0, "Mo77": 0.25, "Mo137": 1.04, "Cl139": -0.63}, "moments_muB": {"cell": 0.93, "Mo76": -0.12, "Mo77": -0.02, "Mo137": 0.94, "Cl139": 0.0}, "work_function_eV": 3.24, "dipole_e_Å": 1.35}], "positions_Å": {"the reaction's top": "Mo71 7.98 1.62 12.70; Mo72 7.63 -1.13 12.72; Mo75 5.73 3.81 12.65; Mo76 5.37 1.07 12.59; Mo77 4.92 -1.57 12.69; Mo80 3.08 3.19 12.72; Mo137 6.10 0.23 14.89; Cl138 4.50 -1.61 15.12; Cl139 4.55 3.25 14.77; Cl140 5.32 0.87 17.08; Cl141 7.83 -1.38 15.15; Cl142 7.86 1.92 15.18"}, "notes_on_the_results": {"doubts": ["Its saddle wasn't followed down to the reactants and the products.", "The search moved inhibitors by up to 1.6 Å across the face, and the energies include that. No barrier to those moves was calculated, so the layer may block more than this shows."]}}], "not_searched": ["No further reaction was searched, since in the learned potential the precursor reacts freely with the face itself."], "note_on_the_rates": "The bound precursor hardly leaves at these temperatures, so its metal is taken up however slowly it then reacts.", "rates": {"celsius": [250, 400, 550], "gas_pressure_Pa": 10, "log10_collisions_with_a_site_per_second": [4.1, 4.1, 4.0], "the_whole_molecule": {"vibrations": "estimated", "entropy_of_adsorption_J_per_mol_K_at_400_C_and_1_bar": -195, "desorption": {"log10_prefactor_per_second_at_400_C": 18.1, "arrhenius_activation_energy_eV_at_400_C": {"r²SCAN+rVV10": 6.62, "rev-vdW-DF2": 6.0, "optB88-vdW": 5.97}, "log10_rate_constant_per_second": {"r²SCAN+rVV10": [-45.8, -31.5, -22.5], "rev-vdW-DF2": [-39.8, -26.9, -18.7], "optB88-vdW": [-39.5, -26.7, -18.5], "spread": [6.3, 4.8, 4.0]}}, "log10_share_of_sites_taken_if_it_did_not_react": {"r²SCAN+rVV10": [0.0, 0.0, 0.0], "rev-vdW-DF2": [0.0, 0.0, 0.0], "optB88-vdW": [0.0, 0.0, 0.0], "spread": [0.0, 0.0, 0.0]}}, "reactions": [{"equation": "MoCl₅ → MoCl₄* + Cl*", "note": "By r²SCAN+rVV10 at 250 °C its product mostly falls back, so its rate rests on the assumed further step, and would be higher if that is quicker, as when its parts move apart on the metal or one of them desorbs.", "vibrations": "from the clean face and estimated", "over_its_transition_state_from_the_bound_molecule": {"log10_prefactor_per_second_at_400_C": 13.2, "arrhenius_activation_energy_eV_at_400_C": {"r²SCAN+rVV10": 0.14, "rev-vdW-DF2": 0.13, "optB88-vdW": 0.07}, "log10_rate_constant_per_second": {"r²SCAN+rVV10": [11.8, 12.1, 12.3], "rev-vdW-DF2": [12.0, 12.3, 12.4], "optB88-vdW": [12.5, 12.7, 12.8], "spread": [0.7, 0.6, 0.5]}}, "log10_reverse_rate_constant_per_second": {"r²SCAN+rVV10": [10.5, 11.1, 11.5], "rev-vdW-DF2": [11.0, 11.4, 11.8], "optB88-vdW": [11.2, 11.6, 11.9], "spread": [0.7, 0.5, 0.4]}, "log10_rate_of_first_reaching_its_product_per_site_per_second": {"r²SCAN+rVV10": [4.1, 4.1, 4.0], "rev-vdW-DF2": [4.1, 4.1, 4.0], "optB88-vdW": [4.1, 4.1, 4.0], "spread": [0.0, 0.0, 0.0]}, "log10_rate_per_site_per_second": {"r²SCAN+rVV10": [1.4, 1.1, 0.9], "rev-vdW-DF2": [1.1, 0.8, 0.7], "optB88-vdW": [1.3, 1.0, 0.8], "spread": [0.3, 0.3, 0.2]}}]}}, "run_times": ["annealing of the layer with the learned potential PET-MAD and D3(BJ), 2 runs (136 to 152 atoms): 391 to 478 s each on 16 vCPUs (AMD EPYC, Intel Xeon).", "search for the precursor's poses on the layer with the learned potential PET-MAD and D3(BJ), 2 runs (142 to 158 atoms): 819 to 1,004 s each on 16 vCPUs (AMD EPYC).", "search for the precursor's reaction in the layer with the learned potential PET-MAD and D3(BJ), 2 runs (142 to 158 atoms): 2,074 to 4,634 s each on 16 vCPUs (AMD EPYC, Intel Xeon).", "r²SCAN+rVV10 relaxation of a molecule in the DFT code, with the learned potential PET-MAD choosing the steps (6 atoms): 102 s on 8 vCPUs (AMD EPYC).", "r²SCAN+rVV10 single point of a molecule in the DFT code, with a search for lower electronic states (6 atoms): 49 s on 8 vCPUs (AMD EPYC).", "r²SCAN+rVV10 relaxation, with the learned potential PET-MAD choosing the steps, 7 runs (142 to 158 atoms): 393 to 1,675 s each on 32 vCPUs (AMD EPYC, Intel Xeon).", "anneals by molecular dynamics, and relaxations with a learned potential, and not DFT, 3 runs (142 to 158 atoms): 123 to 208 s each on one shared H100.", "r²SCAN+rVV10 relaxation, with the learned potential PET-MAD choosing the steps, 5 runs (136 to 152 atoms): 64 to 541 s each on 16 vCPUs (AMD EPYC, Intel Xeon).", "r²SCAN+rVV10 single point, with a search for lower electronic states, 2 runs (136 to 152 atoms): 874 to 3,442 s each on 16 vCPUs (AMD EPYC, Intel Xeon).", "r²SCAN+rVV10 single point, with a search for lower electronic states, 5 runs (142 to 158 atoms): 342 to 1,681 s each on 32 vCPUs (AMD EPYC, Intel Xeon).", "rev-vdW-DF2 single point, with a search for lower electronic states, 2 runs (136 to 152 atoms): 678 to 832 s each on 16 vCPUs (Intel Xeon).", "optB88-vdW single point, with a search for lower electronic states, 2 runs (136 to 152 atoms): 789 to 1,509 s each on 16 vCPUs (Intel Xeon).", "rev-vdW-DF2 single point of a molecule in the DFT code, with a search for lower electronic states (6 atoms): 35 s on 8 vCPUs (AMD EPYC).", "optB88-vdW single point of a molecule in the DFT code, with a search for lower electronic states (6 atoms): 52 s on 8 vCPUs (AMD EPYC).", "rev-vdW-DF2 single point, with a search for lower electronic states, 5 runs (142 to 158 atoms): 182 to 1,853 s each on 32 vCPUs (AMD EPYC, Intel Xeon).", "optB88-vdW single point, with a search for lower electronic states, 5 runs (142 to 158 atoms): 362 to 1,302 s each on 32 vCPUs (Intel Xeon).", "r²SCAN+rVV10 search for a saddle in the DFT code, with the learned potential PET-MAD choosing the steps, 2 runs (142 atoms): 2,497 to 3,011 s each on 32 vCPUs (Intel Xeon)."]}